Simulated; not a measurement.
{"formula": "Al2(B3O7)(OH)", "space_group": "Pnma", "property": "spin–orbit splittings at the band edges", "method": {"name": "r²SCAN with spin–orbit coupling", "program": "dft", "known_error": "In our tests on 11 semiconductors with no atom heavier than tellurium, r²SCAN's split-off energies were typically 5% under the measured ones (in Carrier and Wei, arXiv:cond-mat/0403409), while its gaps are usually too narrow, and its spin splittings have had only one test against measurement (Sakano et al., arXiv:1205.3005)."}, "notes": ["The bands, and so the gap, were made self-consistent with spin–orbit coupling, with no atom moved.", "The crystal has an inversion, which with time reversal keeps every level twofold, so no band's spins are split.", "Coordinates of k are in the reciprocal axes of the conventional cell.", "The remaining notes are on the crystal's structure and ground state.", "The gap in r²SCAN is typically 20 to 30% too narrow, by our tests."], "structure": {"cell": {"a": 7.526, "b": 10.529, "c": 8.831}, "sites": [["Al", "8d", 0.0603, 0.1147, 0.067], ["H", "4c", 0.3255, 0.25, 0.3126], ["B", "4c", 0.2674, 0.25, 0.8356], ["B", "8d", 0.2442, 0.0187, 0.7964], ["O", "4c", 0.178, 0.25, 0.9699], ["O", "4c", 0.4252, 0.25, 0.3815], ["O", "8d", 0.1179, 0.007, 0.9104], ["O", "8d", 0.1858, 0.6386, 0.2659], ["O", "8d", 0.2055, 0.0824, 0.2168]], "relaxed_in": "r²SCAN", "starting_structure": "a measured one from the Crystallography Open Database"}, "values": {"r²SCAN_gap_without_the_coupling_eV": 6.19, "r²SCAN_gap_with_the_coupling_eV": 6.19, "valence_top_at": "near k = (0.21, 0, 0)", "conduction_bottom_at": "Γ", "valence_spin_splitting_meV": 0, "valence_spin_splitting_coefficient_α_eV_Å": 0, "conduction_spin_splitting_meV": 0, "conduction_spin_splitting_coefficient_α_eV_Å": 0}, "ground_state": {"method": "r²SCAN", "program": "dft", "energy_above_hull_meV_per_atom": 1, "magnetic_order": "none"}, "notes_on_the_results": {"notes": ["Without the coupling, neither edge is a threefold level that lies clear of the other bands, so no split-off energy is given."]}, "run_times": {"this_property": ["r²SCAN+SOC single point with band energies (56 atoms, 3×3×3 k-mesh, with a search for the band edges over many further k-points): 44 s on 16 vCPUs (AMD EPYC)."]}}